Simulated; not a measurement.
{"formula": "La2AlSi2", "space_group": "P4/mbm", "property": "Bader charges", "method": {"name": "r²SCAN, with Bader's analysis of the density", "program": "our DFT code", "known_error": "In our tests on over 100 crystals, our DFT code's and VASP's mean charges of an element differed by 0.01 e in the median, and by about 0.3 e at most, in perchlorates, where our DFT code's match a calculation with all the electrons."}, "notes": ["A Bader charge is not an oxidation state: in a salt it's usually smaller, and in an alloy it also counts how the atoms share the space.", "Our own script averages the atoms' charges, and gives any maximum of the density on a bond between two like atoms of a non-metal or metalloid to those atoms.", "Electrons between the atoms, as in an electride, count as an atom's unless the density has a maximum there."], "structure": {"cell": {"a": 7.147, "c": 4.644}, "sites": [["La", "4g", 0.1797, 0.6797, 0], ["Al", "2b", 0, 0, 0.5], ["Si", "4h", 0.3814, 0.8814, 0.5]], "relaxed_in": "r²SCAN", "starting_structure": "a calculated one from the Alexandria database"}, "values": {"mean_charges_e": {"La": 1.26, "Al": 0.26, "Si": -1.39}, "mean_basin_volumes_Å3": {"La": 23.1, "Al": 20.8, "Si": 25.8}}, "ground_state": {"method": "r²SCAN", "program": "our DFT code", "energy_above_hull_meV_per_atom": 91, "magnetic_order": "none"}, "run_times": {"this_property": ["Our DFT code, r²SCAN single point with Bader charges (10 atoms, 350 k-points): 18 s on 4 vCPUs (AMD EPYC)."]}}